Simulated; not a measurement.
{"formula": "Cu4CdZnSn2S8", "space_group": "P-42m", "property": "large polarons", "method": {"name": "r²SCAN, by Fröhlich's model and Feynman's solution of it, from the band masses, the Born charges and the vibrations at Γ", "program": "dft", "known_error": "In our tests on six simple semiconductors and halides, the electrons' coupling lay within 20% of the value that follows from measurements in five (listed by Devreese, arXiv:cond-mat/0004497) and was half of it in CuCl (whose measured phonon we took from memory), and holes, edges of d or f bands and compounds of Pb, Bi or Po weren't tested."}, "notes": ["Spin–orbit coupling is left out. Where an edge is made of the levels of Sn, other than s levels, it can change that carrier's mass severalfold, and the other values change with the mass.", "Masses are in electron masses, at the polar phonons' energy from each band edge, and α is the Fröhlich coupling. The model leaves out short-range forces, which can trap a carrier whatever its α.", "The remaining notes are on the crystal's structure and ground state.", "r²SCAN puts Cu's and Ag's filled d levels too high, so such a compound's gap is typically 0.6 to 1.1 eV too narrow, and can close."], "caution": "Some of these results are doubtful; see the notes after them.", "values": {"electron_frohlich_coupling": 0.145, "electron_polaron_binding_meV": 4.8, "electron_polaron_mass_m_e": 0.1, "hole_frohlich_coupling": 0.397, "hole_polaron_binding_meV": 13, "hole_polaron_mass_m_e": 0.83, "mean_longitudinal_polar_phonon_meV": 33}, "structure": {"cell": {"a": 5.488, "c": 10.894}, "sites": [["Cu", "4m", 0, 0.5, 0.256], ["Cd", "1a", 0, 0, 0], ["Zn", "1b", 0.5, 0.5, 0.5], ["Sn", "1c", 0, 0, 0.5], ["Sn", "1d", 0.5, 0.5, 0], ["S", "4n", 0.2569, 0.2569, 0.142], ["S", "4n", 0.2558, 0.2558, 0.6303]], "relaxed_in": "r²SCAN", "starting_structure": "a calculated one from the Materials Project"}, "ground_state": {"method": "r²SCAN", "program": "dft", "energy_above_hull_meV_per_atom": 10, "magnetic_order": "none"}, "notes_on_the_results": {"notes": ["ε∞ is 9.69 and ε₀ is 12.5, and 1/ε∞ − 1/ε₀, as a mean over directions, is 0.0232. The longitudinal polar modes that screen most lie between 29 and 43 meV.", "Electrons: the conductivity mass is 0.099, and α uses ⟨√m⟩² = 0.091. Summed over the polar modes, α is 0.14, and with a mean phonon of 33 meV the length √(ħ/2mω) is 35.4 Å. The polaron is bound by 4.8 meV, and its mass is 0.10.", "Holes: the conductivity mass is 0.77, and α uses ⟨√m⟩² = 0.71, over 2 bands. Summed over the polar modes, α is 0.40, and with a mean phonon of 33 meV the length √(ħ/2mω) is 12.7 Å. The polaron is bound by 13.3 meV, and its mass is 0.83. With the band's anisotropy, the coupling adds to the polaron's mass, to first order, as α = 0.45 would in a round band. By direction and band, the masses run from about 0.092 to 4.0 or more, so one mass stands for them only roughly.", "Each band within 0.12 eV of an edge is calculated out to 0.4 Å⁻¹ from it, and interpolated smoothly between the calculated directions. The conductivity mass is from the carriers' mean squared speed in those bands, by Boltzmann's weights. Their kT is set to two fifths of the phonons' energy, so that a parabolic band's current would be carried at that energy.", "For the coupling and the range of masses, a band is taken as a parabola in each direction, which understates α and the polaron's mass where it flattens further out. Where it doesn't reach the phonons' energy, the parabola is fitted where it comes nearest to that, and is rough. In the coupling, a split-off band counts by its Boltzmann factor at 300 K, or is left out if it's over 0.04 eV away and flat in some direction. A polaron's mass is the conductivity mass times the factor that Feynman's whole solution gives for the ellipsoid that best fits its band.", "With so narrow a calculated gap, ε∞ and a light band's mass can be far off, and the polarons' values with them."]}, "run_times": {"this_property": ["r²SCAN DFPT Γ-point phonons, permittivity and Born charges with their ground state (16 atoms, 128 k-points, further k-points of its own for the field's response): 2.9 min on 16 vCPUs (AMD EPYC).", "r²SCAN single point with band energies (16 atoms, 64 k-points, bands at 49 k-points): 16 s on 16 vCPUs (AMD EPYC).", "Together these used 50 vCPU-minutes."]}}